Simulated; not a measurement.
{"formula": "GaGeAsS", "space_group": "P3m1", "property": "lattice thermal conductivity", "of": {"temperature_K": 600}, "method": {"name": "the phonons' Boltzmann equation with three-phonon, four-phonon and isotope scattering, and wave-like tunnelling between branches, on forces from r²SCAN+rVV10", "program": "The DFT code, phono3py 4.13 and FourPhonon 1.3, with our own scripts for the force constants", "known_error": "In our test of r²SCAN+rVV10 near 300 K on 14 crystals of layers or chains, and none of molecules, it was typically a factor of 1.4 from the measured value, and mostly too high."}, "notes": ["The crystal is taken as perfectly ordered, and any mixing of its elements on one kind of site, as in a solid solution, would usually lower the conductivity, and greatly if their masses differ widely.", "The conductivity is a mean over directions, for the perfect lattice as it is at 0 K, whether or not that survives to this temperature.", "The force constants were fitted to the forces in 150 randomly displaced supercells, with Born charges found by perturbation theory with r²SCAN.", "Across weak bonds the value is the least sure: in three layered crystals, other random supercells moved it by 11 to 24%, and the ratio of the best direction to the worst by up to 37%.", "The strongest bonds set the cubic forces' share, which says little of a loosely held atom.", "The carriers' medians are weighted by the heat that each mode carries, and that of the free path needn't be the product of the other two. These medians follow whichever modes still carry the heat, so more scattering can raise them.", "The carriers' speed along a direction is only its part that way, and the figures that name no direction are of the mean.", "Branches are counted from the lowest at each wavevector.", "The phonons' mesh has 3,969 wavevectors, and a listed mode's share of the heat is that of all its equivalent wavevectors together. The modes nearest Γ also stand for the longer waves that the mesh misses, so their shares, and those of the lowest frequencies, depend on the mesh. The four-phonon rates are sampled at random, so the lifetime and share of a mode that is scattered mostly that way can be far off.", "Tunnelling between branches is in the conductivity, and is left out of the shares of the heat and of the medians.", "The grains' walls are taken to scatter every phonon. The values by axis within one grain include tunnelling.", "Wavevectors q are in the reciprocal axes of the conventional cell.", "The remaining notes are on the crystal's structure and ground state.", "The gap in r²SCAN+rVV10 is typically 20 to 30% too narrow, by our tests."], "caution": "Some of these results are doubtful; see the notes after them.", "values": {"conductivity_W_per_m_K": 9.1, "conductivity_by_axis_W_per_m_K": {"a": 13, "b": 13, "c": 1.2}, "isotopically_pure_conductivity_W_per_m_K": 9.3, "conductivity_in_100_nm_grains_W_per_m_K": 5.9, "conductivity_by_axis_within_one_100_nm_grain_W_per_m_K": {"a": 8.5, "b": 8.5, "c": 0.62}, "frequency_below_which_heat_is_carried_in_100_nm_grains_cm-1": {"50%": 76, "90%": 129}, "percent_of_heat_by_the_lowest_three_branches_in_100_nm_grains": 63, "lattice_thermal_diffusivity_mm2_per_s": 5.2, "isochoric_heat_capacity_MJ_per_m3_K": 1.75, "heat_carriers": {"median_free_path_nm": 38, "median_speed_km_per_s": 2.4, "median_lifetime_ps": 14, "percent_of_heat_capacity_that_carries_half_the_heat": 3.2}, "heat_carriers_along_the_best_direction": {"median_speed_km_per_s": 2.0, "median_lifetime_ps": 14, "percent_of_heat_capacity_that_carries_half_the_heat": 2.2}, "heat_carriers_along_the_worst_direction": {"median_speed_km_per_s": 1.1, "median_lifetime_ps": 48, "percent_of_heat_capacity_that_carries_half_the_heat": 0.13}, "frequency_below_which_heat_is_carried_cm-1": {"50%": 64, "90%": 122}, "percent_of_heat_by_frequency_cm-1": {"0 to 20": 8, "20 to 40": 19, "40 to 60": 19, "60 to 80": 19, "80 to 100": 14, "100 to 120": 11, "120 to 140": 7, "over 140": 4}, "percent_of_heat_by_branch": {"1": 18, "2": 27, "3": 26, "4": 12, "5": 15, "6": 1, "7 to 12": 1}, "modes_that_carry_the_most_heat": [{"branch": 3, "at": "q = (1/21, 0, 1/9)", "equivalent_wavevectors": 6, "frequency_cm-1": 26, "speed_km_per_s": 4.7, "lifetime_ps": 110, "percent_of_heat": 3.0}, {"branch": 3, "at": "q = (1/21, 0, 0)", "equivalent_wavevectors": 6, "frequency_cm-1": 25, "speed_km_per_s": 5.1, "lifetime_ps": 72, "percent_of_heat": 2.7}, {"branch": 2, "at": "q = (0, 1/21, 1/9)", "equivalent_wavevectors": 6, "frequency_cm-1": 15, "speed_km_per_s": 2.7, "lifetime_ps": 160, "percent_of_heat": 1.5}, {"branch": 2, "at": "q = (1/21, 0, 0)", "equivalent_wavevectors": 6, "frequency_cm-1": 15, "speed_km_per_s": 3.1, "lifetime_ps": 100, "percent_of_heat": 1.5}, {"branch": 3, "at": "q = (1/21, 1/21, 1/9)", "equivalent_wavevectors": 12, "frequency_cm-1": 44, "speed_km_per_s": 4.5, "lifetime_ps": 32, "percent_of_heat": 1.4}, {"branch": 3, "at": "q = (0, 1/21, 1/9)", "equivalent_wavevectors": 6, "frequency_cm-1": 28, "speed_km_per_s": 4.8, "lifetime_ps": 34, "percent_of_heat": 1.0}, {"branch": 3, "at": "q = (1/21, 1/21, 0)", "equivalent_wavevectors": 6, "frequency_cm-1": 43, "speed_km_per_s": 4.7, "lifetime_ps": 35, "percent_of_heat": 0.8}, {"branch": 3, "at": "q = (1/21, 1/21, 2/9)", "equivalent_wavevectors": 12, "frequency_cm-1": 45, "speed_km_per_s": 4.2, "lifetime_ps": 24, "percent_of_heat": 0.8}], "heat_capacity_weighted_anharmonic_linewidth_percent_of_frequency": 1.5, "cubic_forces_at_classical_thermal_displacements_percent_of_harmonic": 23, "four_phonon_percent_of_heat_carrying_phonons_scattering": 15, "tunnelling_percent_of_conductivity": 1}, "structure": {"cell": {"a": 3.701, "c": 7.781}, "sites": [["Ga", "1a", 0, 0, 0], ["Ge", "1a", 0, 0, 0.3117], ["As", "1b", "1/3", "2/3", 0.4587], ["S", "1c", "2/3", "1/3", 0.8719]], "relaxed_in": "r²SCAN+rVV10", "starting_structure": "a calculated one from the Alexandria database"}, "ground_state": {"method": "r²SCAN+rVV10", "program": "dft", "energy_above_hull_meV_per_atom": 42, "magnetic_order": "none"}, "notes_on_the_results": {"notes": ["The conductivity would be 22% higher without four-phonon scattering, and 9% lower in the relaxation-time approximation.", "Our own correction for the longest sound waves, which phono3py's mesh samples poorly, gives 5% of the conductivity.", "By the fitted force constants, the lowest optical mode at Γ is 66 cm⁻¹, moving the atoms mostly perpendicular to c, with 43% of its kinetic energy on Ga, 21% on As, 20% on Ge and 16% on S; and the lowest mode of the waves that double the cell, at A, is 20 cm⁻¹, moving the atoms mostly perpendicular to c, with 30% of its kinetic energy on As, 30% on Ge, 27% on Ga and 12% on S. Under 40 cm⁻¹ the fit can be off by tens of cm⁻¹, and can hide a weak instability. A mode can be low because its atoms are heavy, so these shares needn't show which atom is held most loosely.", "A separate calculation of its harmonic spectrum, by frozen waves, found no imaginary mode at its own wavevectors."]}, "run_times": {"this_property": ["Drawing of randomly displaced supercells: 2 s on 4 vCPUs (Intel Xeon).", "r²SCAN+rVV10 single point, 48 runs: from 5 s (32 atoms, 2×2×2 k-mesh) to 21 s (32 atoms, 36 k-points) on 16 vCPUs (AMD EPYC), summing to 8.1 min.", "r²SCAN+rVV10 single point, 106 runs: from 8 s (16 atoms, 18 k-points) to 24 s (24 atoms, 12 k-points) on 4 vCPUs (AMD EPYC), summing to 29 min.", "r²SCAN DFPT permittivity and Born charges with their ground state (4 atoms, 243 k-points, 1,125-point k-mesh for the density and further k-points of its own for the field's response): 82 s on 4 vCPUs (AMD EPYC).", "phono3py and FourPhonon, phonon Boltzmann transport with three-phonon scattering and randomly sampled four-phonon processes, after a fit of force constants to given forces (4 atoms, 3,969 three-phonon q-points): 6.8 min on 16 vCPUs (AMD EPYC).", "Together these used 6.0 vCPU-hours."]}}